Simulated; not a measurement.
{"formula": "Na2NiMn2O6", "space_group": "C2/m", "property": "magnetic ground state among collinear orders", "method": {"name": "r²SCAN+U (U = 2.4 eV on Ni and 1.7 eV on Mn)", "program": "dft", "known_error": "On oxides and halides with a U in our tests, it told rightly whether a magnet has a net moment or is an antiferromagnet in 158 of 184, missed measured ordered moments by 0.3 μB on average, and gave an order to 10 of 11 that really have none. Its competing phases and elements may have used any of our builds. Put on one zero, their energies agreed within 0.13 meV per atom in nine of ten, but about one magnetic run in fifty ended in another state."}, "notes": ["The moments are spins alone, and a site's is that within a sphere whose radius is about 0.4 of its atom's shortest bond.", "A label such as O1 counts that element's sites, in the structure's order.", "In our tests on oxides, the gap in r²SCAN with a U missed measured ones by 0.5 eV on average, and was about as often too wide as too narrow."], "caution": "Some of these results are doubtful; see the notes after them.", "structure": {"cell": {"a": 5.001, "b": 8.756, "c": 5.623, "beta": 106.14}, "sites": [["Na", "4g", 0, 0.1607, 0], ["Ni", "2c", 0, 0, 0.5], ["Mn", "4h", 0, 0.3347, 0.5], ["O", "4i", 0.2914, 0, 0.3111], ["O", "8j", 0.2342, 0.1798, 0.689]], "relaxed_in": "r²SCAN+U (U = 2.4 eV on Ni and 1.7 eV on Mn)", "starting_structure": "a guess, made by putting other elements into another crystal's structure, and relaxing or resizing it with learned potentials"}, "values": {"magnetic_order": "ferrimagnetic", "kind_of_order_is_decided_in_this_method": false, "net_moment_μB_per_formula_unit": 4.0, "magnetisation_T": 0.39, "site_moments_μB": {"Ni": -1.65, "Mn": 2.67, "O1": -0.06, "O2": -0.07}, "list_of_orders": [{"order": "spins opposed in all of the Mn–Ni pairs at 2.89 Å, none of the Mn–Mn pairs at 2.90 Å and all of the Ni–Ni pairs at 5.64 Å", "energy_meV_per_magnetic_atom": -18.9}, {"order": "the ground state's order (spins opposed in all of the Mn–Ni pairs at 2.89 Å, none of the Mn–Mn pairs at 2.90 Å and none of the Ni–Ni pairs at 5.64 Å)", "energy_meV_per_magnetic_atom": -18.8}, {"order": "spins opposed in half of the Mn–Ni pairs at 2.89 Å, 2/3 of the Mn–Mn pairs at 2.90 Å and all of the Ni–Ni pairs at 5.64 Å", "energy_meV_per_magnetic_atom": -13.4}, {"order": "parallel spins", "energy_meV_per_magnetic_atom": 0}]}, "ground_state": {"method": "r²SCAN+U", "program": "dft", "energy_above_hull_meV_per_atom": 0}, "notes_on_the_results": {"notes": ["By their coarse meshes of k-points, the list's energies can be several meV off.", "The magnetic order is undecided, since the lowest states are too close to rank with confidence. One of them has opposed spins and no net moment, and the values are for another. Spins are opposed in all of the Mn–Ni pairs at 2.89 Å and in none of the Mn–Mn pairs at 2.90 Å.", "This is the lowest state found from 15 collinear starts. The list's distances and energies, per Ni or Mn atom, are from rougher runs with fewer k-points, on the structure relaxed from parallel spins. With the two compared states relaxed and with the full k-points, this state lies 19.8 meV per Ni or Mn atom below parallel spins. The gap depends on the order: in r²SCAN+U and on the same k-points, another state, with opposed spins and no net moment, has a gap that is 0.09 eV wider. The list leaves out further states, from −13.4 up."]}}